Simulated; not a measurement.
{"formula": "Hf6RhZn5", "space_group": "Immm", "property": "electric field gradients and quadrupole couplings", "method": {"name": "r²SCAN", "program": "dft", "known_error": "In our tests on 74 crystals, 83 quadrupole couplings of various elements lay typically 10% from the measured ones, and within 25% four times in five, though small ones can be far off."}, "notes": ["The gradients are for atoms at rest. Vzz is the tensor's principal value of largest size. A coupling is the size of eQVzz/h, for the isotope's tabulated quadrupole moment Q (Stone, IAEA, INDC(NDS)-0833, 2021). A site's number counts its element's sites in the structure's order.", "Spin–orbit coupling is left out, which can move the gradients at and beside Hf. In our tests it moved some heavy elements' by next to nothing, and Bi's in Bi₂Se₃ by over half."], "caution": "Some of these results are doubtful; see the notes after them.", "structure": {"cell": {"a": 4.63, "b": 6.536, "c": 13.959}, "sites": [["Hf", "4g", 0, 0.2479, 0], ["Hf", "8l", 0, 0.2511, 0.3342], ["Rh", "2b", 0, 0.5, 0.5], ["Zn", "2c", 0.5, 0.5, 0], ["Zn", "4i", 0, 0, 0.1696], ["Zn", "4j", 0.5, 0, 0.3327]], "relaxed_in": "r²SCAN", "starting_structure": "a calculated one from the Alexandria database"}, "values": {"sites": {"Hf1": {"Vzz_1e21_V_per_m2": -8.79, "asymmetry": 0.65, "isotope": "177Hf", "quadrupole_coupling_size_MHz": 716, "highest_NQR_line_MHz": 147}, "Hf2": {"Vzz_1e21_V_per_m2": -6.6, "asymmetry": 0.24, "isotope": "177Hf", "quadrupole_coupling_size_MHz": 538, "highest_NQR_line_MHz": 115}, "Rh": {"Vzz_1e21_V_per_m2": -0.6, "asymmetry": 0.84}, "Zn1": {"Vzz_1e21_V_per_m2": 1.95, "asymmetry": 0.1, "Vzz_axis": "along b", "isotope": "67Zn", "quadrupole_coupling_size_MHz": 5.75, "highest_NQR_line_MHz": 1.72}, "Zn2": {"Vzz_1e21_V_per_m2": -1.04, "asymmetry": 0.47, "Vzz_axis": "along b", "isotope": "67Zn", "quadrupole_coupling_size_MHz": 3.08, "highest_NQR_line_MHz": 0.888}, "Zn3": {"Vzz_1e21_V_per_m2": -0.2, "asymmetry": 0.42, "Vzz_axis": "along c", "isotope": "67Zn", "quadrupole_coupling_size_MHz": 0.58, "highest_NQR_line_MHz": 0.169}}}, "ground_state": {"method": "r²SCAN", "program": "dft", "energy_above_hull_meV_per_atom": 48, "magnetic_order": "none"}, "notes_on_the_results": {"notes": ["At Hf1, Hf2 and Rh, a coarser mesh of k-points may change the gradient by up to a quarter, or by 0.04 × 10²¹ V/m² where it is small.", "Where the asymmetry is near 1, Vzz's sign and axis say little."]}, "run_times": {"this_property": ["r²SCAN single point with electric field gradients, 2 runs (12 atoms): 28 s (432 k-points) and 42 s (960 k-points) on 16 vCPUs (Intel Xeon)."]}}